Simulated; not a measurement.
{"fragment": "SiFCH3", "formula": "SiCH3F", "face": "NiSi(111)", "about": "Part of a network of reactions for the thermal atomic layer deposition of NiSi on itself. The slab was cut from the crystal at rev-vdW-DF2's lattice (a = 5.156, b = 3.364, c = 5.600 Å), and is 8.2 Å thick, with its lowest 57% of atoms held and Ni and Si outermost. In rev-vdW-DF2 it had the lowest surface energy, by only 1 to 3%, of 39 endings of 9 low-index faces that aren't polar, each in its smallest cell, at chemical potentials midway between those of the film's equilibria with its two neighbouring solids. In rev-vdW-DF2's tests of this slab with Cl, CO and an adatom, a finer k-mesh than the energies' moved an energy of adsorption by up to 0.01 eV (0.8%), a wider cell (where the site was the same) by 0.009 eV (0.7%), and more held layers by 0.03 eV (2.3%), where the percentages are of those energies' mean size.", "method": "Plane-wave PAW DFT. rev-vdW-DF2 made the structures and vibrations, from starts that learned potentials proposed, and r²SCAN+rVV10, optB88-vdW and RPBE are single points on those structures. optB88-vdW is close kin to rev-vdW-DF2, so their agreement shows little, and RPBE has no dispersion, so it binds large fragments too weakly. A star marks what is adsorbed. Each fragment is alone in its cell on a clean face, where a film that grows is crowded and rough. Energies are electronic, with no zero-point energy unless they say so. The slab is Ni42Si48, with its lowest 51 atoms held, in a cell of 1.16 nm² by 25 Å, with a dipole correction. Its k-mesh is 2×2 shifted for structures and 3×3 shifted for energies, which are extrapolated from a Gaussian smearing of 0.2 eV. Each energy had a search for lower electronic states. rev-vdW-DF2's also tested for a magnet, and the other methods have spin only where it found one. Free molecules and solids were relaxed in rev-vdW-DF2 too, in cells and meshes of their own, and each method has one cutoff for them and the slab. Atoms count as bonded within 1.22 times the sum of their covalent radii plus 0.1 Å, and hollows of different stacking aren't told apart. Wavenumbers are with the slab held still, so by the reduced mass the stretch of a bond to one of its atoms is too low, by up to about half where that atom is much the lighter.", "search": "The learned potential PET-MAD relaxed 112 starts, which were made by docking it at random sites. It then tried 64 changes to the lowest. Another learned potential relaxed 144 more starts. DFT relaxed 5 of the proposed structures.", "known_errors": ["Against 9 binding energies of H, O and small molecules on Ru, Rh and Ir, derived from measurements, the mean absolute error was 0.33 eV (29% of the mean size) in rev-vdW-DF2, 0.49 (43%) in r²SCAN+rVV10, 0.33 (29%) in optB88-vdW and 0.29 (25%) in RPBE. In rev-vdW-DF2, all of them were too strong. RPBE's error is mostly that of NH₃ and two alkanes, which it binds too weakly or not at all. In rev-vdW-DF2, 7 differences between them of over 0.2 eV (0.61 on average) were 25% off, and 100% had the right sign. So rev-vdW-DF2 missed our pass mark (0.2 eV and 25%, with differences under 50% off and 85% right in sign). Trends between faces are barely tested. No measured case had a halogen, a precursor or a large ligand, or was on Mo or a compound.", "A random 75 early fragments were searched again, about three times as hard and from another seed. In rev-vdW-DF2 that found a state over 0.1 eV lower (3% of a mean formation energy) in 6 of them, by at most 0.8 eV. The larger ones among them had had about 50 to 65 starts on PET-MAD, where later ones have 112."], "first_starts_that_became_something_else_on_PET-MAD": {"SiCH3* + F*": 3}, "formation_energy_eV": {"reaction": "CH4(g) + SiH4(g) + HF(g) → SiFCH3* + 3 H2(g)", "rev-vdW-DF2": -1.81, "r²SCAN+rVV10": -1.94, "optB88-vdW": -1.85, "RPBE": -1.18, "range": "0.76 eV, 45% of their mean size (0.13 eV without RPBE)", "signs": "agree"}, "in_rev-vdW-DF2": {"bonded": "Si to 2 Si", "bonds_to_the_slab_Å": {"Si5–Si(s)": [2.37, 2.42]}, "own_bonds_Å": {"C1–H2": 1.1, "C1–H3": 1.1, "C1–H4": 1.1, "C1–Si5": 1.87, "Si5–F6": 1.63}, "bader_charge_e": 0.06, "bader_charges_e": {"C1": -0.73, "H2": 0.03, "H3": 0.03, "H4": 0.03, "Si5": 1.57, "F6": -0.87}, "work_function_eV": {"clean": 4.92, "with_it": 4.71}, "largest_move_of_a_slab_atom_Å": 0.19, "wavenumbers_cm-1": "48 93 107 132 161 175 290 305 679 729 750 810 1224 1391 1396 2940 3016 3039", "poses_and_their_eV_above_it_on_the_structures_mesh": [["Si to 2 Si", 0.0], ["Si to 1 Ni and 1 Si", 0.19], ["Si to 1 Ni and 1 Si", 0.2], ["Si to 1 Ni and 1 Si", 0.36]], "structure_Å": "C1 0.00 0.00 3.17; H2 0.72 0.40 3.90; H3 -0.98 -0.08 3.66; H4 0.33 -1.00 2.86; Si5 -0.12 1.16 1.71; F6 -0.47 2.61 2.36; Si(s) -1.55 0.52 -0.14; Si(s) 1.56 1.33 0.03"}, "run_times": ["a search for a fragment's poses with the learned potential PET-MAD (96 atoms): 700 s on 16 vCPUs (AMD EPYC).", "relaxations with a learned potential, and not DFT (96 atoms): 17 s on one shared H100.", "rev-vdW-DF2 relaxation of a slab, 6 runs (90 to 96 atoms): 40 to 171 s each on 16 vCPUs (AMD EPYC).", "rev-vdW-DF2 single point on a slab, with a search for lower electronic states, 3 runs (90 to 96 atoms): 27 to 398 s each on 16 vCPUs (AMD EPYC).", "r²SCAN+rVV10 single point on a slab, with a search for lower electronic states, 2 runs (90 to 96 atoms): 126 to 228 s each on 16 vCPUs (AMD EPYC).", "optB88-vdW single point on a slab, with a search for lower electronic states, 2 runs (90 to 96 atoms): 44 to 75 s each on 16 vCPUs (AMD EPYC).", "RPBE single point on a slab, with a search for lower electronic states, 2 runs (90 to 96 atoms): 29 to 59 s each on 16 vCPUs (AMD EPYC).", "rev-vdW-DF2 force constants of an adsorbate by finite differences in the DFT code (96 atoms): 822 s on 16 vCPUs (AMD EPYC)."]}